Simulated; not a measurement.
{"formula": "Th2S3", "space_group": "Pnma", "property": "relaxed structure and ground state", "method": {"name": "PBEsol", "program": "dft", "in_general": "The crystal is relaxed with density functional theory in a plane-wave PAW code, using PBEsol, a GGA functional, with spin. DFT starts from a learned potential's guess (PET-MAD or PET-OMat) where that lies near the starting structure, and from the starting structure too where the guess goes far. A few collinear magnetic orders are tried wherever a moment survives, and the relaxation keeps the starting symmetry unless such an order lowers it. All this is at 0 K, for perfectly ordered crystals, without zero-point energy, spin–orbit coupling, a Hubbard U or long-range dispersion forces."}, "notes": ["Thorium has no stable isotope, so this crystal is radioactive."], "structure": {"cell": {"a": 10.783, "b": 3.901, "c": 10.651}, "sites": [["Th", "4c", 0.0138, 0.25, 0.1844], ["Th", "4c", 0.196, 0.25, 0.512], ["S", "4c", 0.1255, 0.25, 0.9438], ["S", "4c", 0.2751, 0.25, 0.2069], ["S", "4c", 0.4487, 0.25, 0.8769]], "relaxed_in": "PBEsol", "starting_structure": "a calculated one from the Materials Project", "before_relaxation": {"space_group": "Pnma", "cell": {"a": 10.877, "b": 3.933, "c": 10.972}, "sites": [["Th", "4c", 0.0184, 0.25, 0.1841], ["Th", "4c", 0.1953, 0.25, 0.5145], ["S", "4c", 0.1241, 0.25, 0.9446], ["S", "4c", 0.2811, 0.25, 0.2023], ["S", "4c", 0.4469, 0.25, 0.8764]]}}, "values": {"volume_Å3_per_atom": 22.4, "density_g_per_cm3": 8.31, "formation_energy_eV_per_atom": -2.037, "band_gap_eV": 0.0, "magnetic_order": "none"}, "notes_on_the_results": {"notes": ["Relaxed Th₂S₃: space group Pnma, 20 atoms in the primitive cell, 22.40 Å³ per atom, 8.31 g/cm³", "Neighbours: Th1 has 7 S (3 at 2.82, 2 at 2.83 and 2 at 2.86 Å) and 6 Th at 3.90 to 4.12 Å. Th2 has 8 S (7 at 2.84 to 2.92 and 1 at 3.36 Å). S1 has 5 Th (2 at 2.82, 1 at 2.83 and 2 at 2.84 Å). S2 has 5 Th (4 at 2.82 to 2.87 and 1 at 3.36 Å). S3 has 5 Th (2 at 2.86, 2 at 2.88 and 1 at 2.92 Å).", "Formation energy: −2.037 eV per atom, from fcc Th (space group Fm-3m) and orthorhombic S₈ (space group Fddd).", "Magnetism: no moments. No lower state came from starting with parallel or opposed spins.", "Band gap (PBEsol): none, so it is a metal. The density of states at the Fermi level, averaged over about 0.1 eV, is 0.65 per eV per atom."]}, "run_times": {"this_calculation": ["PBEsol single point, 8 runs (20 atoms): from 24 s (84 k-points, light settings) to 74 s (84 k-points, spin-polarised, light settings) on 4 vCPUs (Intel Xeon), summing to 6.4 min.", "PBEsol single point, 4 runs (20 atoms): from 11 s to 27 s (both of those: 84 k-points, spin-polarised, light settings) on 16 vCPUs, summing to 71 s.", "PBEsol relaxation (20 atoms, 90 k-points, 6 steps): 25 s on 16 vCPUs (Intel Xeon).", "PBEsol single point with band energies (20 atoms, 108 k-points, bands at 129 k-points): 29 s on 16 vCPUs (AMD EPYC).", "Together these used 59 vCPU-minutes."]}}